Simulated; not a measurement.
{"material": "amorphous Zr₀.₉Dy₀.₁O₁.₉₅ on GaN", "family": "amorphous insulators on GaN and silicon carbide", "design": {"channel": "GaN", "host": "Zr", "guest": "Dy", "share": 0.1, "nitrogen": 0}, "what": "one periodic stack of partly crystallised Zr₀.₉Dy₀.₁O₁.₉₅ and GaN(0001), with two interfaces", "formula": "Dy4Ga120Zr32H18N120O79", "method": "Quenched from the melt with the learned potential PET-MAD, and partly relaxed in r²SCAN (our DFT code) with the channel's inner planes held. The barriers use this stack's line-up, HSE06 edges for the channel, and dielectric-dependent PBE0 edges for the vibrating glass. The channel is two mirrored halves, whose backs are capped with hydrogen and face each other across a gap.", "check_against_measurements": {"summary": "Barriers for holes were compared with 18 photoemission values from three groups, mostly of simple oxides on GaN. A change of insulator within one group's values was 0.63 eV off, against 1.03 eV for predicting no change, but among the metal oxides alone it was hardly better than predicting no change. Barriers for electrons failed the same check (1.6 eV off, no better than no change), and oxynitrides, the interface's own dipole and the other properties are unchecked.", "properties": {"barrier for holes": {"bar": "missed, with an error in a change of 0.63 eV, where 0.5 was allowed and predicting no change gives 1.03", "least_change_taken_as_resolved": "0.65 eV"}}, "failed": {"barrier for electrons": "an error in a change of 1.63 eV, against a bar of 0.50 and 1.60 for predicting no change"}}, "known_limit": "Against 12 measured cases on GaN and SiC, ten of this method's conduction edges were within about 0.8 eV, as often high as low. MgO's was about 3 eV too low, and that of an oxide of Al and Ti 1.5 eV too high. So a change in the barrier for electrons between insulators was no better than predicting none. Where our DFT code holds a lanthanide's 4f shell in the core, it uses pslibrary's PAW files with an added f projector. That projector was set by agreement with VASP, so a repeat in VASP isn't wholly independent.", "caveats": ["The learned potential treated Dy as Y. DFT has Dy with its 4f shell in the core, so the edges leave out any 4f levels.", "By our own rule, a cell is partly crystallised if its cations' strongest Bragg peak is over half a perfect crystal's. Glassy ones have 0.15 to 0.4 of it, and some lie between.", "The hybrid's gaps of these glasses can miss those of real films by about 2 eV either way. Silica's is 9.9 eV against a measured 8.9 (Afanas'ev and Stesmans, 2000), and MgO's barriers on GaN are 2.3 eV for holes and 0.1 for electrons, against a measured 1.2 and 2.8 (Supardan and colleagues, 2019)."], "against_photoemission": "This very pair wasn't compared. In the check's ZrO₂ on GaN, the insulator's conduction edge over the channel's valence edge is 0.32 eV below one group's measured value, and the barrier for holes is 0.75 eV above one group's measured value. This design may miss by another amount.", "quench_ps": 13.8, "partly_crystallised": true, "strongest_bragg_peak_of_the_cations": 0.641, "barriers_ev": {"electrons": 1.022, "holes": 1.322}, "r2scan_gap_at_one_k_point_ev": 2.346, "largest_force_left_ev_angstrom": 0.057, "structure_from_learned_potential": {"lattice_angstrom": [[9.567, 5.524, 0.0], [-9.567, 5.524, 0.0], [0.0, 0.0, 44.718]], "sites_fractional": [["Ga", 0.0, 0.4985, 0.6261], ["Ga", 0.1672, 0.8349, 0.627], ["Ga", 0.997, 0.9996, 0.6259], ["Ga", 0.1672, 0.3337, 0.6273], ["Ga", 0.3342, 0.6663, 0.6268], ["Ga", 0.3331, 0.1669, 0.6268], ["Ga", 0.5027, 0.5041, 0.6289], ["Ga", 0.6661, 0.8352, 0.6279], ["Ga", 0.4991, 0.9998, 0.6289], ["Ga", 0.6654, 0.3349, 0.6286], ["Ga", 0.8374, 0.667, 0.6288], ["Ga", 0.8357, 0.1685, 0.6274], ["N", 0.1667, 0.6675, 0.6132], ["N", 0.3342, 0.9999, 0.6131], ["N", 0.166, 0.166, 0.6131], ["N", 0.3351, 0.4998, 0.6133], ["N", 0.5008, 0.8356, 0.6129], ["N", 0.499, 0.3348, 0.6135], ["N", 0.6718, 0.671, 0.614], ["N", 0.832, 0.0012, 0.6127], ["N", 0.6669, 0.1677, 0.6146], ["N", 0.8324, 0.4987, 0.6133], ["N", 0.9997, 0.8334, 0.613], ["N", 0.0002, 0.3332, 0.6123], ["Ga", 0.1669, 0.6669, 0.5694], ["Ga", 0.3338, 0.9999, 0.5695], ["Ga", 0.1668, 0.1667, 0.5694], ["Ga", 0.334, 0.4999, 0.5697], ["Ga", 0.5005, 0.8341, 0.5696], ["Ga", 0.5001, 0.3339, 0.5698], ["Ga", 0.6676, 0.6675, 0.5701], ["Ga", 0.8327, 1.0, 0.5693], ["Ga", 0.6665, 0.1668, 0.5702], ["Ga", 0.8328, 0.4997, 0.5696], ["Ga", 0.9995, 0.8327, 0.5694], ["Ga", 1.0, 0.3331, 0.5691], ["N", 0.0, 0.5, 0.555], ["N", 0.1667, 0.8333, 0.555], ["N", 0.0, 0.0, 0.555], ["N", 0.1667, 0.3333, 0.555], ["N", 0.3333, 0.6667, 0.555], ["N", 0.3333, 0.1667, 0.555], ["N", 0.5, 0.5, 0.555], ["N", 0.6667, 0.8333, 0.555], ["N", 0.5, 0.0, 0.555], ["N", 0.6667, 0.3333, 0.555], ["N", 0.8333, 0.6667, 0.555], ["N", 0.8333, 0.1667, 0.555], ["Ga", 0.0, 0.5, 0.5113], ["Ga", 0.1667, 0.8333, 0.5113], ["Ga", 0.0, 0.0, 0.5113], ["Ga", 0.1667, 0.3333, 0.5113], ["Ga", 0.3333, 0.6667, 0.5113], ["Ga", 0.3333, 0.1667, 0.5113], ["Ga", 0.5, 0.5, 0.5113], ["Ga", 0.6667, 0.8333, 0.5113], ["Ga", 0.5, 0.0, 0.5113], ["Ga", 0.6667, 0.3333, 0.5113], ["Ga", 0.8333, 0.6667, 0.5113], ["Ga", 0.8333, 0.1667, 0.5113], ["N", 0.1667, 0.6667, 0.497], ["N", 0.3333, 1.0, 0.497], ["N", 0.1667, 0.1667, 0.497], ["N", 0.3333, 0.5, 0.497], ["N", 0.5, 0.8333, 0.497], ["N", 0.5, 0.3333, 0.497], ["N", 0.6667, 0.6667, 0.497], ["N", 0.8333, 1.0, 0.497], ["N", 0.6667, 0.1667, 0.497], ["N", 0.8333, 0.5, 0.497], ["N", 0.0, 0.8333, 0.497], ["N", 1.0, 0.3333, 0.497], ["Ga", 0.1667, 0.6667, 0.4532], ["Ga", 0.3333, 1.0, 0.4532], ["Ga", 0.1667, 0.1667, 0.4532], ["Ga", 0.3333, 0.5, 0.4532], ["Ga", 0.5, 0.8333, 0.4532], ["Ga", 0.5, 0.3333, 0.4532], ["Ga", 0.6667, 0.6667, 0.4532], ["Ga", 0.8333, 1.0, 0.4532], ["Ga", 0.6667, 0.1667, 0.4532], ["Ga", 0.8333, 0.5, 0.4532], ["Ga", 0.0, 0.8333, 0.4532], ["Ga", 1.0, 0.3333, 0.4532], ["N", 0.0, 0.5, 0.4389], ["N", 0.1667, 0.8333, 0.4389], ["N", 0.0, 0.0, 0.4389], ["N", 0.1667, 0.3333, 0.4389], ["N", 0.3333, 0.6667, 0.4389], ["N", 0.3333, 0.1667, 0.4389], ["N", 0.5, 0.5, 0.4389], ["N", 0.6667, 0.8333, 0.4389], ["N", 0.5, 0.0, 0.4389], ["N", 0.6667, 0.3333, 0.4389], ["N", 0.8333, 0.6667, 0.4389], ["N", 0.8333, 0.1667, 0.4389], ["Ga", 0.0, 0.5, 0.3951], ["Ga", 0.1667, 0.8333, 0.3951], ["Ga", 0.0, 0.0, 0.3951], ["Ga", 0.1667, 0.3333, 0.3951], ["Ga", 0.3333, 0.6667, 0.3951], ["Ga", 0.3333, 0.1667, 0.3951], ["Ga", 0.5, 0.5, 0.3951], ["Ga", 0.6667, 0.8333, 0.3951], ["Ga", 0.5, 0.0, 0.3951], ["Ga", 0.6667, 0.3333, 0.3951], ["Ga", 0.8333, 0.6667, 0.3951], ["Ga", 0.8333, 0.1667, 0.3951], ["N", 0.1667, 0.6667, 0.3808], ["N", 0.3333, 1.0, 0.3808], ["N", 0.1667, 0.1667, 0.3808], ["N", 0.3333, 0.5, 0.3808], ["N", 0.5, 0.8333, 0.3808], ["N", 0.5, 0.3333, 0.3808], ["N", 0.6667, 0.6667, 0.3808], ["N", 0.8333, 1.0, 0.3808], ["N", 0.6667, 0.1667, 0.3808], ["N", 0.8333, 0.5, 0.3808], ["N", 0.0, 0.8333, 0.3808], ["N", 1.0, 0.3333, 0.3808], ["H", 0.3333, 1.0, 0.358], ["H", 0.1667, 0.1667, 0.358], ["H", 0.3333, 0.5, 0.358], ["H", 0.5, 0.8333, 0.358], ["H", 0.6667, 0.6667, 0.358], ["H", 0.6667, 0.1667, 0.358], ["H", 0.8333, 0.5, 0.358], ["H", 0.0, 0.8333, 0.358], ["H", 1.0, 0.3333, 0.358], ["Ga", 0.0043, 0.5011, 0.0025], ["Ga", 0.1704, 0.8316, 0.9997], ["Ga", 0.0045, 0.0007, 0.9975], ["Ga", 0.1735, 0.3367, 0.9994], ["Ga", 0.3397, 0.6653, 0.0021], ["Ga", 0.3349, 0.1629, 0.9984], ["Ga", 0.5047, 0.4997, 0.0014], ["Ga", 0.6742, 0.8383, 0.9999], ["Ga", 0.5018, 0.9955, 0.0019], ["Ga", 0.6677, 0.3283, 0.9994], ["Ga", 0.8328, 0.6604, 0.9991], ["Ga", 0.8414, 0.1678, 0.0004], ["N", 0.1728, 0.668, 0.0151], ["N", 0.3344, 0.9977, 0.0147], ["N", 0.1699, 0.1677, 0.013], ["N", 0.3383, 0.4988, 0.0152], ["N", 0.5054, 0.8317, 0.0154], ["N", 0.5014, 0.3298, 0.0138], ["N", 0.6713, 0.6682, 0.0139], ["N", 0.8426, 0.0031, 0.0149], ["N", 0.6712, 0.1645, 0.0138], ["N", 0.8328, 0.4952, 0.0147], ["N", 0.0011, 0.8307, 0.0123], ["N", 0.0069, 0.335, 0.0149], ["Ga", 0.1677, 0.6675, 0.0585], ["Ga", 0.3331, 0.9999, 0.058], ["Ga", 0.1668, 0.1666, 0.0571], ["Ga", 0.3335, 0.4993, 0.0585], ["Ga", 0.5012, 0.8333, 0.0585], ["Ga", 0.4998, 0.3322, 0.0577], ["Ga", 0.6677, 0.6674, 0.0578], ["Ga", 0.8352, 0.0006, 0.0579], ["Ga", 0.6678, 0.1668, 0.0579], ["Ga", 0.8327, 0.4993, 0.0581], ["Ga", 1.0, 0.8334, 0.057], ["Ga", 0.0011, 0.3332, 0.0582], ["N", 0.0, 0.5, 0.0724], ["N", 0.1667, 0.8333, 0.0724], ["N", 0.0, 0.0, 0.0724], ["N", 0.1667, 0.3333, 0.0724], ["N", 0.3333, 0.6667, 0.0724], ["N", 0.3333, 0.1667, 0.0724], ["N", 0.5, 0.5, 0.0724], ["N", 0.6667, 0.8333, 0.0724], ["N", 0.5, 0.0, 0.0724], ["N", 0.6667, 0.3333, 0.0724], ["N", 0.8333, 0.6667, 0.0724], ["N", 0.8333, 0.1667, 0.0724], ["Ga", 0.0, 0.5, 0.1162], ["Ga", 0.1667, 0.8333, 0.1162], ["Ga", 0.0, 0.0, 0.1162], ["Ga", 0.1667, 0.3333, 0.1162], ["Ga", 0.3333, 0.6667, 0.1162], ["Ga", 0.3333, 0.1667, 0.1162], ["Ga", 0.5, 0.5, 0.1162], ["Ga", 0.6667, 0.8333, 0.1162], ["Ga", 0.5, 0.0, 0.1162], ["Ga", 0.6667, 0.3333, 0.1162], ["Ga", 0.8333, 0.6667, 0.1162], ["Ga", 0.8333, 0.1667, 0.1162], ["N", 0.1667, 0.6667, 0.1305], ["N", 0.3333, 1.0, 0.1305], ["N", 0.1667, 0.1667, 0.1305], ["N", 0.3333, 0.5, 0.1305], ["N", 0.5, 0.8333, 0.1305], ["N", 0.5, 0.3333, 0.1305], ["N", 0.6667, 0.6667, 0.1305], ["N", 0.8333, 1.0, 0.1305], ["N", 0.6667, 0.1667, 0.1305], ["N", 0.8333, 0.5, 0.1305], ["N", 0.0, 0.8333, 0.1305], ["N", 1.0, 0.3333, 0.1305], ["Ga", 0.1667, 0.6667, 0.1742], ["Ga", 0.3333, 1.0, 0.1742], ["Ga", 0.1667, 0.1667, 0.1742], ["Ga", 0.3333, 0.5, 0.1742], ["Ga", 0.5, 0.8333, 0.1742], ["Ga", 0.5, 0.3333, 0.1742], ["Ga", 0.6667, 0.6667, 0.1742], ["Ga", 0.8333, 1.0, 0.1742], ["Ga", 0.6667, 0.1667, 0.1742], ["Ga", 0.8333, 0.5, 0.1742], ["Ga", 0.0, 0.8333, 0.1742], ["Ga", 1.0, 0.3333, 0.1742], ["N", 0.0, 0.5, 0.1886], ["N", 0.1667, 0.8333, 0.1886], ["N", 0.0, 0.0, 0.1886], ["N", 0.1667, 0.3333, 0.1886], ["N", 0.3333, 0.6667, 0.1886], ["N", 0.3333, 0.1667, 0.1886], ["N", 0.5, 0.5, 0.1886], ["N", 0.6667, 0.8333, 0.1886], ["N", 0.5, 0.0, 0.1886], ["N", 0.6667, 0.3333, 0.1886], ["N", 0.8333, 0.6667, 0.1886], ["N", 0.8333, 0.1667, 0.1886], ["Ga", 0.0, 0.5, 0.2323], ["Ga", 0.1667, 0.8333, 0.2323], ["Ga", 0.0, 0.0, 0.2323], ["Ga", 0.1667, 0.3333, 0.2323], ["Ga", 0.3333, 0.6667, 0.2323], ["Ga", 0.3333, 0.1667, 0.2323], ["Ga", 0.5, 0.5, 0.2323], ["Ga", 0.6667, 0.8333, 0.2323], ["Ga", 0.5, 0.0, 0.2323], ["Ga", 0.6667, 0.3333, 0.2323], ["Ga", 0.8333, 0.6667, 0.2323], ["Ga", 0.8333, 0.1667, 0.2323], ["N", 0.1667, 0.6667, 0.2466], ["N", 0.3333, 1.0, 0.2466], ["N", 0.1667, 0.1667, 0.2466], ["N", 0.3333, 0.5, 0.2466], ["N", 0.5, 0.8333, 0.2466], ["N", 0.5, 0.3333, 0.2466], ["N", 0.6667, 0.6667, 0.2466], ["N", 0.8333, 1.0, 0.2466], ["N", 0.6667, 0.1667, 0.2466], ["N", 0.8333, 0.5, 0.2466], ["N", 0.0, 0.8333, 0.2466], ["N", 1.0, 0.3333, 0.2466], ["H", 0.3333, 1.0, 0.2694], ["H", 0.1667, 0.1667, 0.2694], ["H", 0.3333, 0.5, 0.2694], ["H", 0.5, 0.8333, 0.2694], ["H", 0.6667, 0.6667, 0.2694], ["H", 0.6667, 0.1667, 0.2694], ["H", 0.8333, 0.5, 0.2694], ["H", 0.0, 0.8333, 0.2694], ["H", 1.0, 0.3333, 0.2694], ["Zr", 0.1482, 0.0002, 0.6929], ["O", 0.1521, 0.3294, 0.6678], ["O", 0.8016, 0.5906, 0.9003], ["O", 0.8605, 0.1725, 0.6693], ["Zr", 0.9814, 0.6355, 0.93], ["O", 0.305, 0.0852, 0.7238], ["Zr", 0.0033, 0.3522, 0.8187], ["Zr", 0.6401, 0.4653, 0.9313], ["Zr", 0.4064, 0.8593, 0.8173], ["O", 0.173, 0.3608, 0.7276], ["O", 0.3165, 0.1318, 0.9581], ["O", 0.1974, 0.4448, 0.8404], ["O", 0.0702, 0.5231, 0.7246], ["O", 0.3311, 0.737, 0.7795], ["O", 0.8152, 0.2847, 0.8406], ["O", 0.4152, 0.1407, 0.836], ["Zr", 0.0283, 0.3479, 0.695], ["O", 0.6626, 0.9185, 0.725], ["O", 0.7796, 0.7726, 0.7871], ["O", 0.198, 0.423, 0.9006], ["O", 0.9723, 0.6992, 0.7742], ["O", 0.4925, 0.0014, 0.6709], ["O", 0.1475, 0.837, 0.6687], ["O", 0.2958, 0.7724, 0.7206], ["O", 0.5638, 0.355, 0.7222], ["O", 0.9482, 0.1999, 0.905], ["Zr", 0.8443, 0.4814, 0.7655], ["O", 0.414, 0.7037, 0.9035], ["Zr", 0.677, 0.6089, 0.8187], ["O", 0.1862, 0.4268, 0.7825], ["O", 0.366, 0.9861, 0.9118], ["O", 0.354, 0.6838, 0.6671], ["O", 0.817, 0.6144, 0.9581], ["Zr", 0.6136, 0.7485, 0.7572], ["Zr", 0.6746, 0.5204, 0.6959], ["O", 0.0482, 0.8173, 0.9065], ["Zr", 0.9364, 0.8336, 0.7527], ["O", 0.7567, 0.8337, 0.9029], ["Zr", 0.4925, 0.1824, 0.6979], ["O", 0.49, 0.469, 0.9035], ["O", 0.8754, 0.1897, 0.9593], ["Dy", 0.6018, 0.8563, 0.875], ["O", 0.2381, 0.9155, 0.7988], ["Dy", 0.0562, 0.7103, 0.8196], ["O", 0.8574, 0.6394, 0.8449], ["O", 0.1653, 0.6542, 0.9098], ["O", 0.0127, 0.5097, 0.9615], ["Dy", 0.8641, 0.9802, 0.8126], ["O", 0.902, 0.4323, 0.9097], ["O", 0.5079, 0.0379, 0.7873], ["Zr", 0.0944, 0.2095, 0.7585], ["Dy", 0.328, 0.9354, 0.7522], ["Zr", 0.6993, 0.0929, 0.7552], ["O", 0.265, 0.2524, 0.8439], ["Zr", 0.8432, 0.0062, 0.9311], ["O", 0.8789, 0.1834, 0.7262], ["Zr", 0.1838, 0.022, 0.9258], ["O", 0.5083, 0.5004, 0.9595], ["O", 0.0108, 0.4953, 0.668], ["O", 0.029, 0.5295, 0.8534], ["O", 0.3592, 0.6666, 0.9605], ["O", 0.9884, 0.1672, 0.8421], ["Zr", 0.6165, 0.1891, 0.8207], ["O", 0.8595, 0.6451, 0.6701], ["Zr", 0.0166, 0.3588, 0.9336], ["Zr", 0.897, 0.8113, 0.8778], ["O", 0.6759, 0.9326, 0.7821], ["Zr", 0.2439, 0.6149, 0.8689], ["O", 0.6585, 0.0295, 0.9104], ["O", 0.039, 0.0054, 0.7822], ["O", 0.0139, 0.0187, 0.897], ["O", 0.7023, 0.4911, 0.7891], ["O", 0.6419, 0.3065, 0.9576], ["Zr", 0.3298, 0.8047, 0.934], ["O", 0.6476, 0.3372, 0.67], ["O", 0.2653, 0.2407, 0.7863], ["O", 0.5405, 0.069, 0.7284], ["O", 0.9388, 0.1886, 0.7857], ["O", 0.5046, 0.588, 0.789], ["O", 0.2454, 0.7819, 0.8473], ["O", 0.7409, 0.2688, 0.7792], ["O", 0.4451, 0.6521, 0.7292], ["Zr", 0.0297, 0.6542, 0.6959], ["O", 0.7494, 0.7285, 0.729], ["Zr", 0.2537, 0.5802, 0.7465], ["O", 0.8519, 0.5448, 0.7224], ["Zr", 0.5617, 0.1233, 0.9274], ["O", 0.4844, 0.9756, 0.961], ["O", 0.6422, 0.369, 0.8452], ["Zr", 0.3678, 0.5196, 0.9308], ["O", 0.1668, 0.8101, 0.9574], ["O", 0.7419, 0.8052, 0.8454], ["O", 0.9828, 0.9905, 0.6679], ["O", 0.4296, 0.7159, 0.8432], ["O", 0.0069, 0.0318, 0.7249], ["Zr", 0.4721, 0.8272, 0.6943], ["Zr", 0.3332, 0.4244, 0.8108], ["O", 0.5431, 0.5283, 0.6687], ["Zr", 0.4532, 0.312, 0.8681], ["O", 0.4951, 0.4864, 0.8421], ["Zr", 0.8292, 0.4505, 0.8679], ["O", 0.0152, 0.0074, 0.9553], ["O", 0.3233, 0.1436, 0.6684], ["O", 0.6683, 0.8664, 0.6692], ["O", 0.5901, 0.2948, 0.9009], ["O", 0.0438, 0.9264, 0.8404], ["O", 0.9945, 0.502, 0.7946], ["O", 0.2768, 0.1912, 0.8979], ["Zr", 0.109, 0.2155, 0.8784], ["O", 0.0774, 0.8312, 0.723], ["Zr", 0.2136, 0.0703, 0.8166], ["Zr", 0.8335, 0.0086, 0.6947], ["O", 0.7103, 0.8823, 0.9609], ["O", 0.5848, 0.0062, 0.8412], ["O", 0.193, 0.3765, 0.9576]]}, "structure_after_r2scan": {"lattice_angstrom": [[9.567, 5.524, 0.0], [-9.567, 5.524, 0.0], [0.0, 0.0, 44.718]], "sites_fractional": [["Ga", 0.0009, 0.5003, 0.6266], ["Ga", 0.1676, 0.8368, 0.6274], ["Ga", 0.9973, 0.9999, 0.6258], ["Ga", 0.1683, 0.3348, 0.6275], ["Ga", 0.3354, 0.6688, 0.6268], ["Ga", 0.3344, 0.1682, 0.6273], ["Ga", 0.5041, 0.5044, 0.6298], ["Ga", 0.6654, 0.8365, 0.6282], ["Ga", 0.4998, 0.001, 0.6287], ["Ga", 0.665, 0.3343, 0.628], ["Ga", 0.838, 0.6678, 0.6286], ["Ga", 0.8363, 0.1696, 0.6273], ["N", 0.1672, 0.6694, 0.6135], ["N", 0.3347, 0.0012, 0.6133], ["N", 0.1669, 0.1668, 0.6133], ["N", 0.3368, 0.5017, 0.6139], ["N", 0.5015, 0.8373, 0.6128], ["N", 0.4993, 0.3358, 0.6135], ["N", 0.6716, 0.6719, 0.6145], ["N", 0.8321, 0.0018, 0.6128], ["N", 0.6676, 0.168, 0.6143], ["N", 0.833, 0.499, 0.6133], ["N", 0.0005, 0.8343, 0.6129], ["N", 0.0014, 0.3349, 0.6126], ["Ga", 0.1669, 0.6673, 0.5696], ["Ga", 0.3338, 0.0001, 0.5696], ["Ga", 0.1671, 0.167, 0.5695], ["Ga", 0.3344, 0.5002, 0.57], ["Ga", 0.5007, 0.8345, 0.5695], ["Ga", 0.4999, 0.3341, 0.5699], ["Ga", 0.6675, 0.6675, 0.5704], ["Ga", 0.8326, 1.0, 0.5693], ["Ga", 0.6666, 0.1667, 0.5701], ["Ga", 0.833, 0.4998, 0.5697], ["Ga", 0.9997, 0.8329, 0.5694], ["Ga", 0.0002, 0.3334, 0.5693], ["N", 0.0, 0.5, 0.555], ["N", 0.1667, 0.8333, 0.555], ["N", 0.0, 0.0, 0.555], ["N", 0.1667, 0.3333, 0.555], ["N", 0.3333, 0.6667, 0.555], ["N", 0.3333, 0.1667, 0.555], ["N", 0.5, 0.5, 0.555], ["N", 0.6667, 0.8333, 0.555], ["N", 0.5, 0.0, 0.555], ["N", 0.6667, 0.3333, 0.555], ["N", 0.8333, 0.6667, 0.555], ["N", 0.8333, 0.1667, 0.555], ["Ga", 0.0, 0.5, 0.5113], ["Ga", 0.1667, 0.8333, 0.5113], ["Ga", 0.0, 0.0, 0.5113], ["Ga", 0.1667, 0.3333, 0.5113], ["Ga", 0.3333, 0.6667, 0.5113], ["Ga", 0.3333, 0.1667, 0.5113], ["Ga", 0.5, 0.5, 0.5113], ["Ga", 0.6667, 0.8333, 0.5113], ["Ga", 0.5, 0.0, 0.5113], ["Ga", 0.6667, 0.3333, 0.5113], ["Ga", 0.8333, 0.6667, 0.5113], ["Ga", 0.8333, 0.1667, 0.5113], ["N", 0.1667, 0.6667, 0.497], ["N", 0.3333, 1.0, 0.497], ["N", 0.1667, 0.1667, 0.497], ["N", 0.3333, 0.5, 0.497], ["N", 0.5, 0.8333, 0.497], ["N", 0.5, 0.3333, 0.497], ["N", 0.6667, 0.6667, 0.497], ["N", 0.8333, 1.0, 0.497], ["N", 0.6667, 0.1667, 0.497], ["N", 0.8333, 0.5, 0.497], ["N", 0.0, 0.8333, 0.497], ["N", 1.0, 0.3333, 0.497], ["Ga", 0.1667, 0.6667, 0.4532], ["Ga", 0.3333, 1.0, 0.4532], ["Ga", 0.1667, 0.1667, 0.4532], ["Ga", 0.3333, 0.5, 0.4532], ["Ga", 0.5, 0.8333, 0.4532], ["Ga", 0.5, 0.3333, 0.4532], ["Ga", 0.6667, 0.6667, 0.4532], ["Ga", 0.8333, 1.0, 0.4532], ["Ga", 0.6667, 0.1667, 0.4532], ["Ga", 0.8333, 0.5, 0.4532], ["Ga", 0.0, 0.8333, 0.4532], ["Ga", 1.0, 0.3333, 0.4532], ["N", 0.0, 0.5, 0.4389], ["N", 0.1667, 0.8333, 0.4389], ["N", 0.0, 0.0, 0.4389], ["N", 0.1667, 0.3333, 0.4389], ["N", 0.3333, 0.6667, 0.4389], ["N", 0.3333, 0.1667, 0.4389], ["N", 0.5, 0.5, 0.4389], ["N", 0.6667, 0.8333, 0.4389], ["N", 0.5, 0.0, 0.4389], ["N", 0.6667, 0.3333, 0.4389], ["N", 0.8333, 0.6667, 0.4389], ["N", 0.8333, 0.1667, 0.4389], ["Ga", 0.0, 0.5, 0.3951], ["Ga", 0.1667, 0.8333, 0.3951], ["Ga", 0.0, 0.0, 0.3951], ["Ga", 0.1667, 0.3333, 0.3951], ["Ga", 0.3333, 0.6667, 0.3951], ["Ga", 0.3333, 0.1667, 0.3951], ["Ga", 0.5, 0.5, 0.3951], ["Ga", 0.6667, 0.8333, 0.3951], ["Ga", 0.5, 0.0, 0.3951], ["Ga", 0.6667, 0.3333, 0.3951], ["Ga", 0.8333, 0.6667, 0.3951], ["Ga", 0.8333, 0.1667, 0.3951], ["N", 0.1667, 0.6667, 0.3808], ["N", 0.3333, 1.0, 0.3808], ["N", 0.1667, 0.1667, 0.3808], ["N", 0.3333, 0.5, 0.3808], ["N", 0.5, 0.8333, 0.3808], ["N", 0.5, 0.3333, 0.3808], ["N", 0.6667, 0.6667, 0.3808], ["N", 0.8333, 1.0, 0.3808], ["N", 0.6667, 0.1667, 0.3808], ["N", 0.8333, 0.5, 0.3808], ["N", 0.0, 0.8333, 0.3808], ["N", 1.0, 0.3333, 0.3808], ["H", 0.3333, 1.0, 0.358], ["H", 0.1667, 0.1667, 0.358], ["H", 0.3333, 0.5, 0.358], ["H", 0.5, 0.8333, 0.358], ["H", 0.6667, 0.6667, 0.358], ["H", 0.6667, 0.1667, 0.358], ["H", 0.8333, 0.5, 0.358], ["H", 0.0, 0.8333, 0.358], ["H", 1.0, 0.3333, 0.358], ["Ga", 0.9993, 0.5002, 0.0021], ["Ga", 0.1645, 0.8304, 0.9992], ["Ga", 0.9991, 0.9999, 0.9972], ["Ga", 0.1679, 0.3357, 0.999], ["Ga", 0.3348, 0.6647, 0.0018], ["Ga", 0.3293, 0.1613, 0.9977], ["Ga", 0.4993, 0.4989, 0.0012], ["Ga", 0.6693, 0.8372, 0.9998], ["Ga", 0.4962, 0.994, 0.0013], ["Ga", 0.6618, 0.3268, 0.9988], ["Ga", 0.8269, 0.6586, 0.999], ["Ga", 0.8361, 0.1667, 0.0002], ["N", 0.168, 0.6673, 0.0147], ["N", 0.3294, 0.9967, 0.0143], ["N", 0.1653, 0.1669, 0.0127], ["N", 0.3333, 0.498, 0.0149], ["N", 0.5009, 0.8311, 0.0152], ["N", 0.4964, 0.3289, 0.0135], ["N", 0.6664, 0.667, 0.0138], ["N", 0.838, 0.0024, 0.0147], ["N", 0.6657, 0.1632, 0.0134], ["N", 0.8278, 0.4937, 0.0144], ["N", 0.9959, 0.8296, 0.0121], ["N", 0.0021, 0.3343, 0.0146], ["Ga", 0.1672, 0.6675, 0.0583], ["Ga", 0.3324, 0.9998, 0.0578], ["Ga", 0.1663, 0.1666, 0.0569], ["Ga", 0.333, 0.4993, 0.0584], ["Ga", 0.5006, 0.8333, 0.0584], ["Ga", 0.4991, 0.332, 0.0575], ["Ga", 0.667, 0.6672, 0.0577], ["Ga", 0.8347, 0.0006, 0.0578], ["Ga", 0.6669, 0.1666, 0.0577], ["Ga", 0.832, 0.499, 0.058], ["Ga", 0.9993, 0.8332, 0.057], ["Ga", 0.0007, 0.3332, 0.0581], ["N", 0.0, 0.5, 0.0724], ["N", 0.1667, 0.8333, 0.0724], ["N", 0.0, 0.0, 0.0724], ["N", 0.1667, 0.3333, 0.0724], ["N", 0.3333, 0.6667, 0.0724], ["N", 0.3333, 0.1667, 0.0724], ["N", 0.5, 0.5, 0.0724], ["N", 0.6667, 0.8333, 0.0724], ["N", 0.5, 0.0, 0.0724], ["N", 0.6667, 0.3333, 0.0724], ["N", 0.8333, 0.6667, 0.0724], ["N", 0.8333, 0.1667, 0.0724], ["Ga", 0.0, 0.5, 0.1162], ["Ga", 0.1667, 0.8333, 0.1162], ["Ga", 0.0, 0.0, 0.1162], ["Ga", 0.1667, 0.3333, 0.1162], ["Ga", 0.3333, 0.6667, 0.1162], ["Ga", 0.3333, 0.1667, 0.1162], ["Ga", 0.5, 0.5, 0.1162], ["Ga", 0.6667, 0.8333, 0.1162], ["Ga", 0.5, 0.0, 0.1162], ["Ga", 0.6667, 0.3333, 0.1162], ["Ga", 0.8333, 0.6667, 0.1162], ["Ga", 0.8333, 0.1667, 0.1162], ["N", 0.1667, 0.6667, 0.1305], ["N", 0.3333, 1.0, 0.1305], ["N", 0.1667, 0.1667, 0.1305], ["N", 0.3333, 0.5, 0.1305], ["N", 0.5, 0.8333, 0.1305], ["N", 0.5, 0.3333, 0.1305], ["N", 0.6667, 0.6667, 0.1305], ["N", 0.8333, 1.0, 0.1305], ["N", 0.6667, 0.1667, 0.1305], ["N", 0.8333, 0.5, 0.1305], ["N", 0.0, 0.8333, 0.1305], ["N", 1.0, 0.3333, 0.1305], ["Ga", 0.1667, 0.6667, 0.1742], ["Ga", 0.3333, 1.0, 0.1742], ["Ga", 0.1667, 0.1667, 0.1742], ["Ga", 0.3333, 0.5, 0.1742], ["Ga", 0.5, 0.8333, 0.1742], ["Ga", 0.5, 0.3333, 0.1742], ["Ga", 0.6667, 0.6667, 0.1742], ["Ga", 0.8333, 1.0, 0.1742], ["Ga", 0.6667, 0.1667, 0.1742], ["Ga", 0.8333, 0.5, 0.1742], ["Ga", 0.0, 0.8333, 0.1742], ["Ga", 1.0, 0.3333, 0.1742], ["N", 0.0, 0.5, 0.1886], ["N", 0.1667, 0.8333, 0.1886], ["N", 0.0, 0.0, 0.1886], ["N", 0.1667, 0.3333, 0.1886], ["N", 0.3333, 0.6667, 0.1886], ["N", 0.3333, 0.1667, 0.1886], ["N", 0.5, 0.5, 0.1886], ["N", 0.6667, 0.8333, 0.1886], ["N", 0.5, 0.0, 0.1886], ["N", 0.6667, 0.3333, 0.1886], ["N", 0.8333, 0.6667, 0.1886], ["N", 0.8333, 0.1667, 0.1886], ["Ga", 0.0, 0.5, 0.2323], ["Ga", 0.1667, 0.8333, 0.2323], ["Ga", 0.0, 0.0, 0.2323], ["Ga", 0.1667, 0.3333, 0.2323], ["Ga", 0.3333, 0.6667, 0.2323], ["Ga", 0.3333, 0.1667, 0.2323], ["Ga", 0.5, 0.5, 0.2323], ["Ga", 0.6667, 0.8333, 0.2323], ["Ga", 0.5, 0.0, 0.2323], ["Ga", 0.6667, 0.3333, 0.2323], ["Ga", 0.8333, 0.6667, 0.2323], ["Ga", 0.8333, 0.1667, 0.2323], ["N", 0.1667, 0.6667, 0.2466], ["N", 0.3333, 1.0, 0.2466], ["N", 0.1667, 0.1667, 0.2466], ["N", 0.3333, 0.5, 0.2466], ["N", 0.5, 0.8333, 0.2466], ["N", 0.5, 0.3333, 0.2466], ["N", 0.6667, 0.6667, 0.2466], ["N", 0.8333, 1.0, 0.2466], ["N", 0.6667, 0.1667, 0.2466], ["N", 0.8333, 0.5, 0.2466], ["N", 0.0, 0.8333, 0.2466], ["N", 1.0, 0.3333, 0.2466], ["H", 0.3333, 1.0, 0.2694], ["H", 0.1667, 0.1667, 0.2694], ["H", 0.3333, 0.5, 0.2694], ["H", 0.5, 0.8333, 0.2694], ["H", 0.6667, 0.6667, 0.2694], ["H", 0.6667, 0.1667, 0.2694], ["H", 0.8333, 0.5, 0.2694], ["H", 0.0, 0.8333, 0.2694], ["H", 1.0, 0.3333, 0.2694], ["Zr", 0.1485, 0.0063, 0.6933], ["O", 0.1536, 0.33, 0.668], ["O", 0.7832, 0.5871, 0.9], ["O", 0.8589, 0.1741, 0.6693], ["Zr", 0.9654, 0.632, 0.9295], ["O", 0.3115, 0.0897, 0.7236], ["Zr", 0.9716, 0.3399, 0.8193], ["Zr", 0.625, 0.461, 0.9311], ["Zr", 0.3771, 0.846, 0.8173], ["O", 0.1649, 0.3523, 0.7284], ["O", 0.3048, 0.1279, 0.9574], ["O", 0.1693, 0.4323, 0.8405], ["O", 0.0616, 0.5116, 0.7247], ["O", 0.2883, 0.7184, 0.7803], ["O", 0.7812, 0.2704, 0.8414], ["O", 0.3904, 0.1327, 0.8352], ["Zr", 0.0263, 0.3457, 0.6946], ["O", 0.6677, 0.9127, 0.7263], ["O", 0.7597, 0.7586, 0.7876], ["O", 0.1798, 0.418, 0.9004], ["O", 0.9466, 0.6821, 0.7729], ["O", 0.4945, 0.0066, 0.6708], ["O", 0.1494, 0.8446, 0.6692], ["O", 0.2696, 0.7587, 0.7188], ["O", 0.6107, 0.3469, 0.7252], ["O", 0.9293, 0.197, 0.9043], ["Zr", 0.7979, 0.4589, 0.7625], ["O", 0.3944, 0.6973, 0.9032], ["Zr", 0.651, 0.5918, 0.8197], ["O", 0.1451, 0.406, 0.7831], ["O", 0.3506, 0.9805, 0.911], ["O", 0.3582, 0.6962, 0.6669], ["O", 0.8024, 0.6097, 0.9581], ["Zr", 0.598, 0.7324, 0.7576], ["Zr", 0.6865, 0.5163, 0.6948], ["O", 0.0298, 0.8128, 0.9061], ["Zr", 0.919, 0.8191, 0.7521], ["O", 0.7375, 0.8304, 0.9022], ["Zr", 0.4958, 0.1731, 0.6984], ["O", 0.4716, 0.4604, 0.9034], ["O", 0.8636, 0.1868, 0.959], ["Dy", 0.5783, 0.8475, 0.8744], ["O", 0.2097, 0.9053, 0.7982], ["Dy", 0.0269, 0.6882, 0.8175], ["O", 0.8346, 0.6287, 0.8442], ["O", 0.1472, 0.6495, 0.9094], ["O", 0.0003, 0.5069, 0.9611], ["Dy", 0.837, 0.9638, 0.8129], ["O", 0.8832, 0.4288, 0.9097], ["O", 0.4814, 0.0204, 0.787], ["Zr", 0.0581, 0.1973, 0.7582], ["Dy", 0.3045, 0.9224, 0.7518], ["Zr", 0.6819, 0.0752, 0.7576], ["O", 0.2403, 0.2419, 0.8435], ["Zr", 0.8269, 0.0022, 0.9303], ["O", 0.8772, 0.1794, 0.7268], ["Zr", 0.1655, 0.017, 0.9259], ["O", 0.4957, 0.4988, 0.9593], ["O", 0.0161, 0.5005, 0.6684], ["O", 0.0004, 0.513, 0.8525], ["O", 0.3447, 0.6631, 0.9601], ["O", 0.9627, 0.1575, 0.8415], ["Zr", 0.5864, 0.1762, 0.8202], ["O", 0.8605, 0.6462, 0.6694], ["Zr", 0.0006, 0.3557, 0.9333], ["Zr", 0.8761, 0.8045, 0.8774], ["O", 0.6418, 0.9085, 0.7834], ["Zr", 0.2184, 0.6044, 0.8687], ["O", 0.6405, 0.0236, 0.9101], ["O", 0.0094, 0.9954, 0.7815], ["O", 0.9931, 0.0131, 0.8969], ["O", 0.6672, 0.482, 0.7868], ["O", 0.6271, 0.3019, 0.957], ["Zr", 0.3154, 0.8006, 0.9336], ["O", 0.6453, 0.331, 0.6694], ["O", 0.2351, 0.229, 0.786], ["O", 0.521, 0.0345, 0.7277], ["O", 0.8923, 0.1655, 0.7855], ["O", 0.4702, 0.5732, 0.7878], ["O", 0.2141, 0.7671, 0.8467], ["O", 0.7023, 0.2503, 0.7784], ["O", 0.4314, 0.6582, 0.7294], ["Zr", 0.0466, 0.662, 0.6979], ["O", 0.7314, 0.7059, 0.7294], ["Zr", 0.237, 0.5678, 0.7475], ["O", 0.8654, 0.5618, 0.7217], ["Zr", 0.5451, 0.119, 0.9268], ["O", 0.4694, 0.9711, 0.9605], ["O", 0.618, 0.3702, 0.8433], ["Zr", 0.3517, 0.5146, 0.9306], ["O", 0.1522, 0.8075, 0.9567], ["O", 0.7125, 0.7887, 0.8455], ["O", 0.9823, 0.9923, 0.6676], ["O", 0.4021, 0.7049, 0.8431], ["O", 0.9978, 0.026, 0.7242], ["Zr", 0.4699, 0.8301, 0.6961], ["Zr", 0.3024, 0.4112, 0.8105], ["O", 0.5446, 0.5214, 0.6698], ["Zr", 0.4299, 0.3054, 0.8677], ["O", 0.4646, 0.4773, 0.8419], ["Zr", 0.8009, 0.4384, 0.8679], ["O", 0.0025, 0.0048, 0.9551], ["O", 0.327, 0.1474, 0.6689], ["O", 0.6635, 0.8691, 0.6695], ["O", 0.5781, 0.2916, 0.8993], ["O", 0.0129, 0.9191, 0.8397], ["O", 0.9426, 0.4742, 0.7942], ["O", 0.2558, 0.1844, 0.8974], ["Zr", 0.087, 0.2086, 0.8777], ["O", 0.0801, 0.8404, 0.7245], ["Zr", 0.1846, 0.059, 0.8157], ["Zr", 0.8315, 0.0086, 0.6947], ["O", 0.6985, 0.8784, 0.9606], ["O", 0.5554, 0.9941, 0.8411], ["O", 0.1793, 0.3726, 0.9573]]}, "definitions": "The barrier for holes is the channel's valence edge less the insulator's, and that for electrons is the insulator's conduction edge less the channel's. By our own rule, the glass's valence edge passes over one filled level for every 20 anions, which in oxides usually puts it 0.2 to 0.7 eV under the highest, and with nitrogen can put it further. Its conduction edge passes over up to as many empty levels that are spread over fewer than ten atoms.", "run_times": ["r²SCAN and HSE06 on the channel's crystal in our DFT code (4 atoms): 11 s on 16 vCPUs (Intel Xeon).", "melt, quench and vibrations of the glass with PET-MAD, 6 runs (103 atoms): 957 to 1,817 s each on 4 vCPUs (AMD EPYC, Intel Xeon).", "r²SCAN relaxation of the glass in our DFT code, 6 runs (103 atoms): 109 to 394 s each on 16 vCPUs (AMD EPYC, Intel Xeon).", "levels of the glass in our DFT code, once with HSE06 and twice with dielectric-dependent PBE0, 6 runs (103 atoms): 258 to 409 s each on 16 vCPUs (AMD EPYC, Intel Xeon).", "melt and quench of the insulator on the channel with PET-MAD, 10 runs (283 atoms): 874 to 2,782 s each on 16 vCPUs (AMD EPYC, Intel Xeon).", "r²SCAN relaxation of the stack in our DFT code, 10 runs (373 atoms): 318 to 993 s each on 16 vCPUs (AMD EPYC, Intel Xeon)."]}